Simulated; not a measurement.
{"formula": "LaFe2B6", "space_group": "Immm", "property": "magnetocrystalline anisotropy and orbital moments", "method": {"name": "r²SCAN with spin–orbit coupling, in the projected form, by second variation, summed by tetrahedra", "program": "dft", "known_error": "On 20 ferromagnetic metals in our tests, given their measured structures and orders, it had the measured easy direction for 16 and the anisotropy constant within a factor of two for 10, but another order can reverse its sign. r²SCAN has no unique form for spins that can tilt. On 60 random magnets with small cells, in the DFT code but with smearing, older PAW data and coarser k-meshes, the spin–orbit part in its multicollinear form, which we trust less, differed from the projected form's by a median of 21%, and had the other sign for 6. In the projected form, second variation came within 10% of self-consistent runs for 56 of the 58 of those that had both."}, "notes": ["The anisotropy is for 0 K, and includes the dipolar energy. We haven't tested the orbital moments against measurements.", "The remaining notes are on the crystal's structure and ground state.", "r²SCAN puts the magnetic metals Cr, Fe and Co too low in energy beside many of their compounds, so one that has been made can seem unstable, most of all where that element is among its competing phases.", "r²SCAN can give a metal moments that are too large, or that the real one lacks, and can choose the wrong order."], "caution": "The crystal's structure or ground state is in some doubt; see the notes after the results.", "structure": {"cell": {"a": 3.129, "b": 6.533, "c": 8.307}, "sites": [["La", "2a", 0, 0, 0], ["Fe", "4j", 0.5, 0, 0.3424], ["B", "4h", 0, 0.1384, 0.5], ["B", "8l", 0, 0.2335, 0.3037]], "relaxed_in": "r²SCAN", "starting_structure": "a calculated one from the Alexandria database"}, "values": {"anisotropy_constant_MJ_per_m3": 0.33, "anisotropy_energy_meV_per_magnetic_atom": 0.086, "easy_axis": "[0 1 −0.42]", "hard_axis": "[023]", "direction_is_clear_of_the_k_point_error": true, "orbital_moments_μB": {"spins along [0 1 −0.42]": {"Fe": 0.027}, "spins along a": {"Fe": 0.034}}}, "ground_state": {"method": "r²SCAN", "program": "dft", "energy_above_hull_meV_per_atom": 97, "magnetic_order": "antiferromagnetic"}, "notes_on_the_results": {"notes": ["In the calculated order, spins are parallel out to 3.13 Å, and opposed in half of the Fe–Fe pairs at 3.93 Å and in none at 4.08 Å. The real crystal's pattern can be another.", "Spin–orbit coupling is added to the collinear state by second variation. In r²SCAN the spin moments within atomic spheres are Fe ±1.79 μB.", "The easiest direction is [0 1 −0.42]. Spins along a cost 0.086 meV per magnetic atom more, and along [023], the hardest, 0.225. The barrier between the first two is K = 0.326 MJ/m³, to within about 0.011 from the k-points and how they are summed. The order has less symmetry than the crystal, and this is for the domain whose spins are reversed by the shortest step along [1 1 −1] and kept by that along [111].", "In meV per magnetic atom, the energy along a less that along [0 1 −0.42] is made of +0.121 from spin–orbit coupling in second variation with smearing, −0.001 from removing the smearing and −0.034 from the dipolar fields between the atoms (without a sample's shape). Half the change in each element's spin–orbit energy is La +0.014, Fe +0.104, B +0.000. That splits what two elements cause together equally between them, and would add up to the first part if second order were exact.", "Orbital moments are means over a site's atoms, projected on orthogonalised (Löwdin) atomic orbitals, in second variation, and positive where parallel to the atom's spin.", "The dipolar part is summed over the spin density of the run without spin–orbit coupling. It leaves out each atom's field on itself, taking an atom to be all the points that lie nearest to it. With touching spheres as the atoms, it would be −0.035 meV per magnetic atom, in place of −0.034.", "In its projected form, r²SCAN sees the spin density only along the direction that is being tested, so a tilt of the spins away from that direction has no exchange field.", "The finest k-mesh has 1,920 points. The directions' energies are summed on it by tetrahedra, which have no smearing but converge more slowly with the k-mesh. The density, the spin and orbital moments and the elements' shares have a Gaussian smearing of 0.1 eV. The PAW data and the cutoff, of 561 eV, are the defaults of the DFT code.", "The remaining notes are on the crystal's structure and ground state.", "In its magnetic order, a distortion shifts atoms by up to 0.02 Å, which is averaged out in the structure that is given."]}, "run_times": {"this_property": ["r²SCAN single point (18 atoms, 240 k-points, spin-polarised): 20 s on 4 vCPUs (Intel Xeon).", "NumPy and SciPy, dipolar sum over the spin density: 5 s on 4 vCPUs (Intel Xeon).", "r²SCAN single point with force-theorem magnetic anisotropy, continued from the converged state (18 atoms, 240 k-points, 1,920-point k-mesh for the non-self-consistent bands, spin-polarised): 6.9 min on 4 vCPUs (Intel Xeon).", "Together these used 29 vCPU-minutes."]}}